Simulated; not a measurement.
{"formula": "Na3Li3MnCl8", "space_group": "R-3m", "property": "relaxed structure and formation energy", "method": {"name": "r²SCAN+U (U = 1.7 eV on Mn)", "program": "dft", "known_error": "On oxides and halides with a U in our tests, it missed measured formation enthalpies by 0.03 eV per atom and volumes by 1% on average. Its competing phases and elements may have used any of our builds. Put on one zero, their energies agreed within 0.13 meV per atom in nine of ten, but about one magnetic run in fifty ended in another state."}, "notes": ["A learned potential took the relaxation's first steps, and DFT finished it. No distortion of lower symmetry was looked for, except any that an order of spins or orbitals brings, so the crystal may be unstable against one.", "The hull is built from a list of measured and predicted phases of these elements, in the same method. Most of those were relaxed by a learned potential and then loosely by DFT, which in a few left the potential's cell as it was.", "The energies of the metals with a U, and of O₂, F₂ and Cl₂, each have a shift that is fitted to measured formation enthalpies.", "A label such as Cl1 counts that element's sites, in the structure's order.", "The formation energy is relative to bcc Na, bcc Li, Mn's fitted energy and Cl₂'s fitted energy.", "Our list of phases has no other structure of this formula, so none was compared.", "Its gap is called direct or indirect in the zone of the magnetic cell, which is twice as large as the crystal's primitive cell and folds its bands.", "In our tests on five chlorides and bromides, the gap in r²SCAN with a U was up to 1.5 eV too narrow.", "r²SCAN+U can choose the wrong magnetic order, or give one to a crystal that really has none."], "values": {"formation_energy_eV_per_atom": -1.981, "energy_above_hull_meV_per_atom": 9, "band_gap_eV": 4.71, "gap_is_direct": true, "least_direct_gap_eV": 4.71, "density_g_per_cm3": 2.3, "volume_Å3_per_atom": 20.61, "magnetic_order": "antiferromagnetic", "kind_of_order_is_decided_in_this_method": true, "net_moment_μB_per_formula_unit": 0.0, "dimensions_of_bonding": 3, "is_polar": false, "nearest_neighbours_Å": {"Mn–Cl": 2.55, "Li–Cl": 2.61, "Na–Cl": 2.76}, "neighbours": {"Na": "6 Cl (2 at 2.76 and 4 at 2.77 Å) [NaCl₆ octahedron, angles 83 to 97°]", "Li": "6 Cl at 2.61 Å [LiCl₆ octahedron, angles 86 to 94°]", "Mn": "6 Cl at 2.55 Å [MnCl₆ octahedron]", "Cl1": "3 Li at 2.61 Å and 3 Na at 2.76 Å", "Cl2": "1 Mn at 2.55 Å, 2 Li at 2.61 Å and 2 Na at 2.77 Å"}, "shortest_distances_of_other_pairs_Å": {"Na–Na": 3.75, "Li–Li": 3.75, "Li–Mn": 3.75, "Na–Li": 3.84, "Na–Mn": 3.84}, "lowest_mixture_of_other_formulas": [{"formula": "Na6MnCl8", "space_group": "Fm-3m", "share_of_atoms": 0.5, "formation_energy_eV_per_atom": -2.003, "structure_is_from": "the Materials Project"}, {"formula": "LiCl", "space_group": "Fm-3m", "share_of_atoms": 0.267, "formation_energy_eV_per_atom": -2.059, "structure_is_from": "the Materials Project"}, {"formula": "Li2MnCl4", "space_group": "Imma", "share_of_atoms": 0.233, "formation_energy_eV_per_atom": -1.883, "structure_is_from": "the Materials Project"}], "energy_above_that_mixture_meV_per_atom": 9}, "structure": {"cell": {"a": 7.493, "c": 19.071}, "sites": [["Na", "9d", 0.5, 0, 0.5], ["Li", "9e", 0.5, 0, 0], ["Mn", "3a", 0, 0, 0], ["Cl", "6c", 0, 0, 0.2569], ["Cl", "18h", 0.1633, 0.8367, 0.0745]], "relaxed_in": "r²SCAN+U (U = 1.7 eV on Mn)", "before_relaxation": {"source": "a calculated one from the Alexandria database", "space_group": "R-3m", "cell": {"a": 7.557, "c": 19.302}, "sites": [["Na", "9d", 0.5, 0, 0.5], ["Li", "9e", 0.5, 0, 0], ["Mn", "3a", 0, 0, 0], ["Cl", "6c", 0, 0, 0.2575], ["Cl", "18h", 0.1622, 0.8378, 0.0734]]}}, "notes_on_the_results": {"notes": ["Through its 6 Cl, Na shares edges with 4 Na, 4 Li and 2 Mn, and corners with 6 Li. Through its 6 Cl, Li shares edges with 4 Na, 4 Li and 2 Mn, and corners with 6 Na. Through its 6 Cl, Mn shares edges with 6 Na and 6 Li.", "The spins lie 7.5 Å or more apart and hardly couple, so they would be paramagnetic at all but the lowest temperatures.", "Occupations of the d shells' natural orbitals, out of 1 for each spin, with U = 1.7 eV on Mn: Mn, majority 1.00 × 5 and minority 0.10 × 2, 0.02 × 3."]}, "run_times": {"relaxation_and_ground_state": ["The learned potential PET-OMat, first guess at the structure, which DFT may not use (15 atoms): 7 s on 4 vCPUs (AMD EPYC).", "r²SCAN+U single point, 7 runs (spin-polarised): from 4 s (15 atoms, 36 k-points, light settings) to 38 s (15 atoms, 128 k-points) on 4 vCPUs, summing to 2.4 min.", "r²SCAN+U single point, 3 runs (30 atoms, spin-polarised): from 9 s (16 k-points, light settings) to 35 s (64 k-points) on 16 vCPUs (Intel Xeon), summing to 76 s.", "r²SCAN+U relaxation (15 atoms, 3×3×3 k-mesh, spin-polarised, 5 steps): 9 s on 16 vCPUs (Intel Xeon).", "r²SCAN+U single point with band energies, 2 runs (30 atoms, 64 k-points, spin-polarised): 56 s (bands at 68 k-points) and 69 s (bands at 21 k-points) on 16 vCPUs (Intel Xeon).", "Together these used 66 vCPU-minutes."]}}